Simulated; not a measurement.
{"formula": "Ba5SnTe6", "space_group": "C2/m", "property": "phonon spectrum", "method": {"name": "harmonic phonons by finite displacements in r²SCAN+rVV10", "program": "The DFT code for the forces and phonopy 4.13 for the interpolation, with our own scripts for the force constants and sums", "known_error": "In our tests of r²SCAN on insulators without moments, the highest optical frequency at Γ, without any longitudinal shift, was typically 1.3% from the measured one (91 crystals) and the entropy at 298 K 1.2% (62), with nine in ten within about 6 and 4%, but one soft polar mode was 30% too low."}, "notes": ["The force constants are from frozen waves at 6 distinct wavevectors, on a superlattice that is at least 16 Å across.", "The LO–TO splitting is from Born charges and ε∞ found by perturbation theory with r²SCAN.", "The optical frequencies at Γ are without the shift of the longitudinal modes.", "The sums over the modes are given whether or not the crystal survives to each temperature, and leave out anharmonicity and thermal expansion.", "An instability between the calculated wavevectors could be missed, as could a weak one to a uniform strain.", "The Debye temperature is that of a Debye spectrum with the same mean frequency, and can lie far from the usual one, which rests on the sound waves.", "The dispersion's lines are in the reciprocal axes of the conventional cell, and run from Γ up to the wave that doubles the primitive cell. A point with * is interpolated, which is least sure for the lowest branches, and can make a real mode imaginary. At ζ = 0 the longitudinal modes have their shift for that direction.", "Wavevectors q are in the reciprocal axes of the conventional cell. After ≡ comes the shortest equivalent one.", "The values leave out spin–orbit coupling.", "The remaining notes are on the crystal's structure and ground state.", "The gap in r²SCAN+rVV10 is typically 20 to 30% too narrow, by our tests.", "With spin–orbit coupling a gap in r²SCAN+rVV10 is usually too narrow, so it needn't be nearer the real one than the gap without."], "structure": {"cell": {"a": 8.472, "b": 14.67, "c": 8.472, "beta": 109.51}, "sites": [["Ba", "2a", 0, 0, 0], ["Ba", "4g", 0, 0.3315, 0], ["Ba", "4h", 0, 0.1661, 0.5], ["Sn", "2d", 0, 0.5, 0.5], ["Te", "4i", 0.2618, 0, 0.7429], ["Te", "8j", 0.2403, 0.34, 0.7414]], "relaxed_in": "r²SCAN+rVV10", "starting_structure": "a calculated one from the Alexandria database"}, "values": {"has_imaginary_modes": false, "highest_frequency_cm-1": 143, "optical_frequencies_at_gamma_cm-1": [35, 38, 46, 56, 56, 58, 60, 60, 63, 65, 66, 74, 75, 76, 78, 82, 87, 88, 90, 91, 95, 96, 96, 101, 107, 108, 111, 111, 111, 112, 112, 115, 117], "highest_longitudinal_frequency_at_gamma_cm-1": 143, "frequencies_at_zone_boundary_cm-1": {"q = (1, 0, 0) ≡ (0, 1, 0)": [30, 31, 33, 39, 40, 40, 54, 57, 58, 59, 61, 61, 64, 65, 69, 69, 74, 76, 77, 80, 89, 90, 92, 93, 96, 99, 102, 109, 110, 112, 112, 113, 114, 118, 127, 131], "q = (1/2, 1/2, 1/2)": [33, 38, 40, 40, 41, 43, 44, 45, 45, 47, 51, 64, 66, 69, 74, 74, 76, 76, 84, 84, 86, 87, 94, 96, 101, 103, 105, 106, 109, 111, 112, 112, 113, 117, 123, 123], "q = (1/2, 1/2, 0)": [34, 35, 36, 39, 49, 50, 51, 52, 54, 56, 60, 63, 67, 69, 72, 73, 73, 74, 79, 79, 81, 85, 93, 99, 102, 102, 105, 106, 107, 109, 109, 113, 114, 115, 128, 128], "q = (0, 0, 1/2)": [34, 38, 46, 46, 50, 51, 54, 56, 57, 58, 59, 60, 62, 62, 66, 66, 71, 78, 79, 84, 86, 89, 91, 96, 98, 101, 102, 104, 107, 108, 111, 112, 113, 114, 135, 137], "q = (1, 0, 1/2) ≡ (0, 1, 1/2)": [36, 37, 39, 41, 41, 43, 47, 52, 55, 55, 56, 57, 61, 64, 68, 73, 79, 80, 82, 86, 86, 91, 98, 99, 100, 100, 102, 106, 108, 108, 113, 114, 116, 116, 119, 119]}, "dispersion_cm-1": {"(ζ, 0, 0)": {"ζ = 0": [0, 0, 0, 37, 46, 51, 56, 56, 59, 60, 60, 63, 66, 68, 75, 76, 78, 79, 82, 87, 88, 90, 91, 95, 96, 96, 103, 107, 108, 111, 111, 112, 112, 115, 117, 143], "ζ = 1/2*": [34, 37, 41, 41, 48, 48, 53, 54, 55, 57, 58, 59, 59, 64, 66, 68, 77, 80, 81, 85, 86, 91, 92, 98, 99, 101, 102, 105, 105, 110, 111, 112, 115, 115, 119, 136], "ζ = 1": [30, 31, 33, 39, 40, 40, 54, 57, 58, 59, 61, 61, 64, 65, 69, 69, 74, 76, 77, 80, 89, 90, 92, 93, 96, 99, 102, 109, 110, 112, 112, 113, 114, 118, 127, 131]}, "(0, ζ, 0)": {"ζ = 0": [0, 0, 0, 35, 38, 55, 56, 59, 59, 60, 62, 63, 65, 66, 74, 75, 78, 82, 82, 87, 88, 90, 91, 95, 96, 96, 101, 107, 111, 111, 111, 111, 112, 115, 117, 143], "ζ = 1/2*": [16, 27, 35, 36, 39, 46, 48, 53, 55, 56, 59, 62, 68, 70, 70, 76, 76, 77, 77, 87, 87, 91, 94, 95, 96, 101, 103, 108, 111, 111, 112, 112, 114, 115, 116, 139], "ζ = 1": [30, 31, 33, 39, 40, 40, 54, 57, 58, 59, 61, 61, 64, 65, 69, 69, 74, 76, 77, 80, 89, 90, 92, 93, 96, 99, 102, 109, 110, 112, 112, 113, 114, 118, 127, 131]}, "(0, 0, ζ)": {"ζ = 0": [0, 0, 0, 35, 46, 53, 56, 56, 59, 60, 60, 64, 66, 69, 75, 75, 76, 78, 82, 87, 90, 90, 91, 95, 96, 96, 104, 107, 108, 111, 111, 111, 112, 115, 117, 143], "ζ = 1/4*": [23, 23, 32, 39, 42, 54, 57, 57, 57, 59, 61, 63, 65, 65, 68, 70, 78, 80, 81, 87, 88, 89, 91, 95, 96, 100, 100, 104, 108, 109, 110, 113, 113, 115, 127, 141], "ζ = 1/2": [34, 38, 46, 46, 50, 51, 54, 56, 57, 58, 59, 60, 62, 62, 66, 66, 71, 78, 79, 84, 86, 89, 91, 96, 98, 101, 102, 104, 107, 108, 111, 112, 113, 114, 135, 137]}}, "density_of_states": {"bin_width_cm-1": 10, "percent_of_modes": [0, 0, 1, 7, 10, 10, 11, 11, 8, 9, 13, 13, 3, 2, 0]}, "mean_frequency_cm-1": 79, "mean_frequency_by_element_cm-1": {"Ba": 82, "Sn": 55, "Te": 81}, "debye_temperature_of_the_mean_frequency_K": 152, "widest_gap_cm-1": 0, "zero_point_energy_meV_per_atom": 14.7, "vibrational_free_energy_meV_per_atom": {"50 K": 13, "100 K": 3, "200 K": -32, "298 K": -80, "600 K": -269, "1000 K": -581}, "vibrational_entropy_J_per_K_mol_atoms": {"50 K": 11.4, "100 K": 25.1, "200 K": 41.3, "298 K": 51.0, "600 K": 68.3, "1000 K": 81.1}, "isochoric_heat_capacity_J_per_K_mol_atoms": {"50 K": 16.4, "100 K": 22.2, "200 K": 24.2, "298 K": 24.6, "600 K": 24.9, "1000 K": 24.9}, "isochoric_specific_heat_at_298_K_J_per_g_K": 0.188, "mean_on_site_force_constant_N_per_m": {"Ba": 61, "Sn": 25, "Te": 54}, "rms_displacement_along_one_axis_at_298_K_Å": {"Ba": 0.118, "Sn": 0.174, "Te": 0.123}, "rms_displacement_along_one_axis_at_0_K_Å": {"Ba": 0.042, "Sn": 0.055, "Te": 0.044}, "rms_displacement_by_axis_at_298_K_Å": {"Ba": {"a": 0.118, "b": 0.118, "c": 0.119}, "Sn": {"a": 0.173, "b": 0.17, "c": 0.179}, "Te": {"a": 0.123, "b": 0.122, "c": 0.124}}}, "ground_state": {"method": "r²SCAN+rVV10", "program": "dft", "energy_above_hull_meV_per_atom": 37, "magnetic_order": "none"}, "notes_on_the_results": {"notes": ["The zone's boundary is listed only where a wave doubles the cell. The softest mode there has 53% of its kinetic energy on Te, 24% on Ba and 23% on Sn. Sn moves furthest.", "The spectrum has no gap wider than 6 cm⁻¹."]}, "run_times": {"this_property": ["r²SCAN+rVV10 single point, 99 runs: from 13 s (12 atoms, 4×4×4 k-mesh) to 43 s (24 atoms, 32 k-points) on 16 vCPUs (AMD EPYC), summing to 50 min.", "r²SCAN DFPT permittivity and Born charges with their ground state (12 atoms, 32 k-points, further k-points of its own for the field's response): 38 s on 16 vCPUs (AMD EPYC).", "phonopy, phonon spectrum and thermal properties from given force constants (12 atoms): 3 s on 4 vCPUs (AMD EPYC).", "phonopy, phonon density of states from given force constants (12 atoms): 2 s on 4 vCPUs (AMD EPYC).", "phonopy, phonon dispersion from given force constants (12 atoms): 2 s on 4 vCPUs (AMD EPYC).", "Together these used 14 vCPU-hours."]}}